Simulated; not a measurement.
{"step": "CCCHCCC* → CHCCC* + C2*", "face": "Mo(321)", "about": "Part of a network of reactions for the thermal atomic layer deposition of Mo on itself. The slab was cut from the crystal at rev-vdW-DF2's lattice (a = 3.149 Å), and is 8.2 Å thick, with its lowest 45% of atoms held. It has narrow (110) terraces, between close-packed steps. In rev-vdW-DF2's tests of this slab with Cl, CO and an adatom, a finer k-mesh than the energies' moved an energy of adsorption by up to 0.02 eV (0.9%), a wider cell (where the site was the same) by 0.010 eV (0.5%), and more held layers by 0.007 eV (0.4%), where the percentages are of those energies' mean size.", "method": "Plane-wave PAW DFT in our DFT code. rev-vdW-DF2 made the structures and vibrations, from starts that learned potentials proposed, and r²SCAN+rVV10, optB88-vdW and RPBE are single points on those structures. optB88-vdW is close kin to rev-vdW-DF2, so their agreement shows little, and RPBE has no dispersion, so it binds large fragments too weakly. A star marks what is adsorbed. Each fragment is alone in its cell on a clean face, where a film that grows is crowded and rough. Energies are electronic, with no zero-point energy unless they say so. The slab is Mo66, with its lowest 30 atoms held, in a cell of 1.11 nm² by 25 Å, with a dipole correction. Its k-mesh is 2×2 shifted for structures and 3×3 for energies, which are extrapolated from a Gaussian smearing of 0.2 eV. Each energy had a search for lower electronic states. rev-vdW-DF2's also tested for a magnet, and the other methods have spin only where it found one. Wavenumbers are with the slab held still, so by the reduced mass the stretch of a bond to one of its atoms is too low, by up to about half where that atom is much the lighter. Reactants and products are each at their lowest found, and apart, from runs that aren't among those timed here. Atoms count as bonded within 1.22 times the sum of their covalent radii plus 0.1 Å, and hollows of different stacking aren't told apart.", "search": "The learned potential PET-MAD began 18 scans and 40 guesses with the bonds half made, and refined the lowest, which it also tried at 24 other places. Another learned potential climbed from 32 copies of the lowest tops. DFT tried 1 of the lowest paths, and a lower one may exist. Moves between sites and conformers are taken to be faster than the step. One calculator jumped between all these structures, which is the likely cause of any warning on its trajectory's energy.", "known_errors": ["Against 15 barriers of small molecules on Ru, Rh, Ir and NiAl, derived from measurements (three are those of functionals that match molecular beams, one of them RPBE), the mean absolute error was 0.41 eV (46% of the mean size) in rev-vdW-DF2, 0.50 (55%) in r²SCAN+rVV10, 0.35 (39%) in optB88-vdW and 0.16 (18%) in RPBE. On average rev-vdW-DF2 put the 7 from the gas 0.56 eV (77%) too low, the 5 splittings on the surface 0.29 eV (31%) too low and the 3 recombinations 0.28 eV (22%) too high. In rev-vdW-DF2, 29 differences between them of over 0.2 eV (0.87 on average) were 58% off, and 86% had the right sign. So rev-vdW-DF2 missed our pass mark (0.2 eV and 25%, with differences under 50% off and 85% right in sign). RPBE met it. Trends between faces are barely tested. No measured case had a halogen, a precursor or a large ligand, or was on Mo or a silicide.", "A random 162 steps were searched again on PET-MAD alone, about three times as hard and from another seed. In rev-vdW-DF2 its top was over 0.1 eV lower (about 14% of a typical barrier) in 24, and that much higher in 11. Only 10 of the lower ones were converged saddles that lead to the products, and those were at most 0.5 eV lower.", "As a test of the program alone, VASP made r²SCAN+rVV10 single points on the same structures for 1099 steps of smaller fragments without spin. Its barriers differed from our DFT code's by a mean 0.004 eV (0.6% of their mean size), and by at most 0.03."], "outcome": "The top is a saddle that was converged on DFT's forces, with a negative curvature along its mode. DFT relaxations from its two sides gave the structures before and after it. Those could stop at 0.05 eV/Å, so either may be a shelf and no true minimum.", "top_above_the_reactants_eV": {"rev-vdW-DF2": 0.66, "r²SCAN+rVV10": 0.68, "optB88-vdW": 0.84, "RPBE": 0.85, "range": "0.19 eV, 25% of their mean size (0.18 eV without RPBE)"}, "reaction_energy_eV": {"rev-vdW-DF2": -0.64, "r²SCAN+rVV10": -0.7, "optB88-vdW": -0.49, "RPBE": -0.47, "range": "0.23 eV, 40% of their mean size (0.21 eV without RPBE)", "signs": "agree"}, "rates": {"about": "By transition-state theory, at kT/h over the highest in free energy of the top and the two sides, with no tunnelling, diffusion or count of equivalent paths. Where two fragments meet, a constant is per site, and is to be multiplied by both coverages. The adsorbate's atoms vibrate harmonically on a rigid slab, with imaginary modes and those under 50 cm⁻¹ raised to that, which understates the entropy of what is loosely bound.", "°C": [200, 300, 400], "forward": {"rev-vdW-DF2_zero_point_change_to_the_top_eV": -0.13, "rev-vdW-DF2_prefactor_over_the_top_at_300_°C_per_s": "6.3e+12", "log10_rate_constant_per_s": {"rev-vdW-DF2": [7.1, 8.1, 8.9], "r²SCAN+rVV10": [6.9, 8.0, 8.8], "optB88-vdW": [5.2, 6.6, 7.6], "RPBE": [5.1, 6.5, 7.5], "range": [2.0, 1.6, 1.4], "range_without_RPBE": [1.9, 1.5, 1.3]}}, "backward": {"rev-vdW-DF2_zero_point_change_to_the_top_eV": -0.02, "rev-vdW-DF2_prefactor_over_the_top_at_300_°C_per_s": "3.8e+12", "log10_rate_constant_per_s": {"rev-vdW-DF2": [-1.1, 1.3, 3.0], "r²SCAN+rVV10": [-1.9, 0.7, 2.5], "optB88-vdW": [-1.4, 1.1, 2.8], "RPBE": [-1.3, 1.2, 2.9], "range": [0.8, 0.6, 0.5], "range_without_RPBE": [0.8, 0.6, 0.5]}}}, "in_rev-vdW-DF2": {"apart": {"CCCHCCC*": "C to 3 Mo (×2); C to 2 Mo (×2); C to 1 Mo; C to 4 Mo", "C2*": "C to 4 Mo; C to 3 Mo", "CHCCC*": "C to 4 Mo (×2); C to 3 Mo (×2)"}, "along_the_path": {"before": {"eV_against_the_top_on_the_structures_mesh": -0.44, "parting_C4–C6_Å": 1.49, "bonded": "C to 4 Mo; C to 3 Mo (×4); C to 2 Mo"}, "top": {"eV_against_the_top_on_the_structures_mesh": 0.0, "parting_C4–C6_Å": 1.93, "bonded": "C to 4 Mo (×3); C to 3 Mo (×3)"}, "after": {"eV_against_the_top_on_the_structures_mesh": -0.94, "parting_C4–C6_Å": 3.16, "bonded": "C to 4 Mo (×2); C to 3 Mo (×4)"}}, "at_the_top": {"bonds_to_the_slab_Å": {"C1–Mo(s)": [2.15, 2.18, 2.25, 2.27], "C2–Mo(s)": [2.23, 2.26, 2.3], "C3–Mo(s)": [2.28, 2.31, 2.43, 2.58], "C4–Mo(s)": [2.27, 2.32, 2.52], "C6–Mo(s)": [2.23, 2.37, 2.37, 2.42], "C7–Mo(s)": [2.1, 2.15, 2.2]}, "own_bonds_Å": {"C1–C2": 1.43, "C2–C3": 1.48, "C3–C4": 1.51, "C4–H5": 1.1, "C6–C7": 1.4}, "bader_charge_e": -3.6, "bader_charges_e": {"C1": -0.83, "C2": -0.51, "C3": -0.48, "C4": -0.47, "H5": 0.09, "C6": -0.6, "C7": -0.78}, "work_function_eV": {"clean": 4.45, "with_it": 4.59}, "d_band_centre_of_the_bonded_atoms_when_clean_eV": -0.2, "largest_move_of_a_slab_atom_Å": 0.18, "wavenumbers_cm-1": "394i 229 292 343 361 382 397 422 438 459 485 520 537 551 742 821 970 1051 1123 1146 2985", "structure_Å": "C1 0.00 0.00 0.16; C2 -1.29 0.36 0.66; C3 -1.85 1.71 0.45; C4 -3.26 1.98 0.93; H5 -3.33 2.19 2.01; C6 -4.00 3.68 0.39; C7 -5.38 3.77 0.67; Mo(s) -1.30 0.68 -1.54; Mo(s) 0.73 -1.27 -1.46; Mo(s) 1.60 1.20 -0.64; Mo(s) -1.31 -1.85 0.04; Mo(s) -3.42 -0.10 0.04; Mo(s) -3.29 2.49 -1.54; Mo(s) -0.44 3.13 -0.63; Mo(s) -5.37 1.73 0.00; Mo(s) -5.32 4.41 -1.44; Mo(s) -2.46 4.93 -0.63; Mo(s) -7.40 3.66 0.12"}}, "run_times": ["a search for a fragment's poses with the learned potential PET-MAD (73 atoms): 311 s on 16 vCPUs (Intel Xeon).", "a search for a step's saddles with the learned potential PET-MAD (73 atoms): 328 s on 16 vCPUs (AMD EPYC).", "rev-vdW-DF2 search for a saddle and its ends in our DFT code, with the learned potential PET-MAD choosing the steps (73 atoms): 545 s on 16 vCPUs (Intel Xeon).", "rev-vdW-DF2 relaxation of a slab in our DFT code (66 atoms): 29 s on 16 vCPUs (AMD EPYC).", "rev-vdW-DF2 single point on a slab in our DFT code, with a search for lower electronic states, 3 runs (66 to 73 atoms): 16 to 616 s each on 16 vCPUs (AMD EPYC, Intel Xeon).", "r²SCAN+rVV10 single point on a slab in our DFT code, with a search for lower electronic states, 2 runs (66 to 73 atoms): 117 to 179 s each on 16 vCPUs (AMD EPYC).", "optB88-vdW single point on a slab in our DFT code, with a search for lower electronic states, 2 runs (66 to 73 atoms): 36 to 60 s each on 16 vCPUs (AMD EPYC).", "RPBE single point on a slab in our DFT code, with a search for lower electronic states, 2 runs (66 to 73 atoms): 34 to 60 s each on 16 vCPUs (AMD EPYC).", "searches for saddles and their ends with a learned potential, and not DFT (73 atoms): 31 s on one shared H100.", "rev-vdW-DF2 force constants of an adsorbate by finite differences in our DFT code, 2 runs (73 atoms): 651 to 895 s each on 16 vCPUs (Intel Xeon)."]}